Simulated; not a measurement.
{"formula": "C10H14Cl2CoN2O2", "space_group": "P-1", "property": "band gap", "method": {"name": "HSE06, without phonons or spin–orbit coupling", "program": "dft", "known_error": "In our tests on 44 magnetic insulators of 3d metals, HSE06 missed the measured gap, mostly an edge of absorption, by 0.7 eV on average, and was usually too wide."}, "notes": ["Whether the gap is direct is judged in the zone of the magnetic cell, which is twice as large as the crystal's primitive cell and folds its bands.", "Excitations within a partly filled d shell can absorb light far below this gap.", "The remaining notes are on the crystal's structure and ground state.", "r²SCAN+rVV10 can choose the wrong magnetic order, or give one to a crystal that really has none."], "structure": {"cell": {"a": 6.098, "b": 6.448, "c": 8.397, "alpha": 108.15, "beta": 103.51, "gamma": 97.77}, "sites": [["N", "2i", 0.0284, 0.148, 0.2672], ["H", "2i", 0.0895, 0.3827, 0.7628], ["H", "2i", 0.2475, 0.4074, 0.047], ["H", "2i", 0.2975, 0.7878, 0.4564], ["H", "2i", 0.3246, 0.9267, 0.7736], ["H", "2i", 0.3834, 0.2327, 0.333], ["H", "2i", 0.4161, 0.2469, 0.0038], ["H", "2i", 0.4398, 0.3916, 0.6555], ["Co", "1a", 0, 0, 0], ["C", "2i", 0.0733, 0.3165, 0.6241], ["C", "2i", 0.1425, 0.7755, 0.4979], ["C", "2i", 0.1579, 0.8555, 0.6747], ["C", "2i", 0.2378, 0.2349, 0.386], ["C", "2i", 0.2675, 0.3223, 0.5643], ["O", "2i", 0.2746, 0.2591, 0.0395], ["Cl", "2i", 0.2739, 0.7622, 0.0704]], "relaxed_in": "r²SCAN+rVV10", "starting_structure": "a measured one from the Crystallography Open Database"}, "values": {"band_gap_eV": 4.34, "gap_type": "direct", "least_direct_gap_eV": 4.34}, "ground_state": {"method": "r²SCAN+rVV10", "program": "dft", "energy_above_hull_meV_per_atom": 167, "band_gap_eV": 1.77, "magnetic_order": "antiferromagnetic"}, "notes_on_the_results": {"notes": ["The remaining notes are on the crystal's structure and ground state.", "Its volume ends 6% smaller than in the measured structure from which it began. The calculation leaves out thermal and zero-point expansion."]}, "run_times": {"this_property": ["HSE06 single point with band energies (62 atoms, 18 k-points, bands at 6 k-points, spin-polarised): 4.9 min on 32 vCPUs (Intel Xeon)."]}}